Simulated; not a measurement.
{"formula": "NpFe4Al8", "space_group": "I4/mmm", "property": "relaxed structure and formation energy", "method": {"name": "r²SCAN", "program": "dft", "known_error": "On compounds of Pa to Cm in our tests, with or without rVV10, it missed over 50 measured formation enthalpies by 0.07 to 0.08 eV per atom and 147 volumes by 2.2% on average."}, "notes": ["A learned potential took the relaxation's first steps, and DFT finished it. No distortion of lower symmetry was looked for, except any that an order of spins or orbitals brings, so the crystal may be unstable against one.", "The values with spin–orbit coupling rest on a further run, with no atom moved and the spins started along c. All the others leave it out. With Pa to Cm we haven't tested the coupling's effect on the formation energy, which can differ much between functionals.", "The hull is built from a list of measured and predicted phases of these elements, in the same method. Most of those were relaxed by a learned potential and then loosely by DFT, which in a few left the potential's cell as it was.", "In our tests the cohesive energies of 22 transition metals missed by 0.4 eV per atom on average, and a compound carries its elements' errors in proportion.", "In our tests the cohesive energies of Th to Cm missed by up to 1 eV per atom.", "The states at the Fermi level are averaged over about 0.1 eV.", "A label such as Al1 counts that element's sites, in the structure's order.", "Our list of phases has no other structure of this formula, so none was compared.", "r²SCAN puts the magnetic metals Cr, Fe and Co too low in energy beside many of their compounds, so one that has been made can seem unstable, most of all where that element is among its competing phases. In our tests, the formation energies of CoSb, Co₂P, Zr₂Co, HfCo₂, FeGe, FeSi and Cr₃Si lay about 0.1 to 0.2 eV per atom above measured ones, but those of Pt's alloys with Cr or Fe (CrPt₃, FePt, FePt₃ and Fe₃Pt) lay about as far below.", "A partly filled 5f shell has several states in r²SCAN, and a calculation can end in one that is up to 0.1 eV per atom above the lowest, with another gap and another ranking of the magnetic orders. In our tests, r²SCAN's volumes for metals with moments on uranium, plutonium or americium ran from 6% too small to 15% too large.", "The moments on neptunium are the spins alone, without the orbital moment, which opposes the spin and is usually as large or larger. The real moments on neptunium, and their order, may be quite different, and in many such metals they vanish.", "Neptunium has no stable isotope, so this crystal is radioactive.", "DFT can miss strong correlation in the 5f bands of neptunium, so the real states at the Fermi level may be quite different.", "r²SCAN can give a metal moments that are too large, or that the real one lacks, and can choose the wrong order."], "caution": "Some of these results are doubtful; see the notes after them.", "values": {"formation_energy_eV_per_atom": -0.331, "energy_above_hull_meV_per_atom": 0, "cohesive_energy_eV_per_atom": 4.31, "band_gap_eV": 0.0, "states_at_fermi_level_per_eV_per_atom": 0.45, "unenhanced_sommerfeld_coefficient_mJ_per_K2_per_mol_of_atoms": 1.07, "density_g_per_cm3": 5.88, "volume_Å3_per_atom": 14.69, "magnetic_order": "ferrimagnetic", "kind_of_order_is_decided_in_this_method": false, "net_moment_μB_per_formula_unit": 3.63, "formation_energy_with_spin_orbit_eV_per_atom": -0.33, "band_gap_with_spin_orbit_eV": 0.0, "states_at_fermi_level_with_spin_orbit_per_eV_per_atom": 0.47, "dimensions_of_bonding": 3, "is_polar": false, "nearest_neighbours_Å": {"Fe–Fe": 2.48, "Fe–Al": 2.53, "Np–Al": 3.02}, "neighbours": {"Np": "12 Al (4 at 3.02 and 8 at 3.14 Å) and 8 Fe at 3.34 Å", "Fe": "2 Fe at 2.48 Å, 8 Al (4 at 2.53 and 4 at 2.65 Å) and 2 Np at 3.34 Å [icosahedron]", "Al1": "4 Fe at 2.65 Å, 9 Al at 2.71 to 3.15 Å and 1 Np at 3.02 Å", "Al2": "4 Fe at 2.53 Å, 6 Al (2 at 2.71, 2 at 2.72 and 2 at 2.82 Å) and 2 Np at 3.14 Å [distorted icosahedron]"}, "lowest_mixture_of_other_formulas": [{"formula": "Fe3Al4", "space_group": "C2/m", "share_of_atoms": 0.538, "formation_energy_eV_per_atom": -0.251, "structure_is_by_analogy": true}, {"formula": "FeAl2", "space_group": "I4/mmm", "share_of_atoms": 0.231, "formation_energy_eV_per_atom": -0.251, "structure_is_by_analogy": true}, {"formula": "NpAl2", "space_group": "Fd-3m", "share_of_atoms": 0.231, "formation_energy_eV_per_atom": -0.439, "structure_is_from": "the Materials Project"}], "energy_above_that_mixture_meV_per_atom": -37}, "measured": ["The measured Sommerfeld coefficient is 183 mJ/K² per mole of formula units, from the specific heat, on a polycrystal (Goncalves et al., Journal of Alloys and Compounds, 2006).", "Measured: Sommerfeld coefficient 14.1 mJ/(K² mol of atoms) (from the specific heat, on a polycrystal)."], "structure": {"cell": {"a": 8.779, "c": 4.956}, "sites": [["Np", "2a", 0, 0, 0], ["Fe", "8f", 0.25, 0.25, 0.25], ["Al", "8i", 0.3436, 0, 0], ["Al", "8j", 0.2806, 0.5, 0]], "relaxed_in": "r²SCAN", "before_relaxation": {"source": "a calculated one from the Materials Project", "space_group": "I4/mmm", "cell": {"a": 8.754, "c": 4.982}, "sites": [["Np", "2a", 0, 0, 0], ["Fe", "8f", 0.25, 0.25, 0.25], ["Al", "8i", 0.3429, 0, 0], ["Al", "8j", 0.2747, 0.5, 0]]}}, "notes_on_the_results": {"notes": ["The formation energy is relative to α-Np, ferromagnetic bcc Fe and fcc Al.", "The relaxed crystal is itself among the listed phases, one from the Materials Project, and the Materials Project or the COD lists a sample in its space group.", "The magnetic order is undecided, since most of the net moment is that of Np spins, alone or in chains or layers, on which the other spins' couplings largely cancel, and no order was obtained that differs only in that these alternate.", "In its magnetic order, a distortion strains the crystal by up to 0.6% and shifts atoms by up to 0.01 Å, which is averaged out in the structure that is given."]}, "run_times": {"relaxation_and_ground_state": ["r²SCAN single point, 21 runs (spin-polarised): from 14 s (13 atoms, 45 k-points) to 8.1 min (26 atoms, 128 k-points, light settings) on 4 vCPUs, summing to 42 min.", "r²SCAN single point, 2 runs (spin-polarised): 28 s (13 atoms, 500 k-points) and 58 s (26 atoms, 128 k-points, light settings) on one H100 GPU.", "r²SCAN single point, 3 runs (26 atoms, spin-polarised): from 58 s (250 k-points) to 8.2 min (224 k-points) on 16 vCPUs, summing to 13 min.", "r²SCAN relaxation, 2 runs (13 atoms, spin-polarised): 3.0 min (256 k-points, 5 steps) and 5.7 min (180 k-points, 7 steps) on 4 vCPUs (Intel Xeon 6975P-C).", "r²SCAN relaxation, 5 runs (spin-polarised): from 46 s (13 atoms, 180 k-points, 6 steps) to 5.2 min (26 atoms, 224 k-points, 2 steps) on 16 vCPUs, summing to 15 min.", "r²SCAN relaxation (13 atoms, 180 k-points, spin-polarised, 6 steps): 31 s on one H100 GPU.", "r²SCAN single point with band energies (13 atoms, 500 k-points, bands at 224 k-points, spin-polarised): 2.8 min on 4 vCPUs (Intel Xeon 6975P-C).", "r²SCAN single point with density of states (13 atoms, 162 k-points, 1,296-point k-mesh for the density of states, spin-polarised): 1.7 min on 4 vCPUs (Intel Xeon 6975P-C).", "r²SCAN+SOC single point with density of states (13 atoms, 162 k-points, 1,296-point k-mesh for the density of states): 2.4 min on 16 vCPUs (AMD EPYC).", "Together these used 12 vCPU-hours and 2.0 min of an H100."]}}